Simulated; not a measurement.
{"formula": "Zr3Ir2Pd", "space_group": "Cmmm", "property": "Bader charges", "method": {"name": "r²SCAN, with Bader's analysis of the density", "program": "our DFT code", "known_error": "In our tests on over 100 crystals, our DFT code's and VASP's mean charges of an element differed by 0.01 e in the median, and by about 0.3 e at most, in perchlorates, where our DFT code's match a calculation with all the electrons."}, "notes": ["Sites are numbered by element in the order of the structure's list, and are given only where an element's atoms differ by 0.05 e or more.", "A Bader charge is not an oxidation state: in a salt it's usually smaller, and in an alloy it also counts how the atoms share the space.", "Our own script averages the atoms' charges, and gives any maximum of the density on a bond between two like atoms of a non-metal or metalloid to those atoms.", "Electrons between the atoms, as in an electride, count as an atom's unless the density has a maximum there.", "The values leave out spin–orbit coupling."], "values": {"mean_charges_e": {"Zr": 1.64, "Ir": -1.82, "Pd": -1.29}, "charges_of_unlike_sites_e": {"Zr1": 1.6, "Zr2": 1.66}, "mean_basin_volumes_Å3": {"Zr": 13.2, "Ir": 23.8, "Pd": 20.9}}, "structure": {"cell": {"a": 4.839, "b": 14.412, "c": 3.1}, "sites": [["Zr", "2a", 0, 0, 0], ["Zr", "4i", 0, 0.332, 0], ["Ir", "4j", 0, 0.168, 0.5], ["Pd", "2c", 0.5, 0, 0.5]], "relaxed_in": "r²SCAN", "starting_structure": "a calculated one from the Alexandria database"}, "ground_state": {"method": "r²SCAN", "program": "our DFT code", "energy_above_hull_meV_per_atom": 94, "magnetic_order": "none"}, "run_times": {"this_property": ["Our DFT code, r²SCAN single point with Bader charges (6 atoms, 800 k-points): 39 s on 4 vCPUs (Intel Xeon)."]}}